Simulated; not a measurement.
{"formula": "CaMgPd2Al2", "space_group": "P-3m1", "property": "plasma frequency and Fermi velocity", "method": {"name": "r²SCAN", "program": "The DFT code and BoltzTraP2 26.3.1", "known_error": "In our tests on 28 metals, its plasma frequencies missed the measured ones by 13% in the median and were mostly too high, most of all in the magnets Fe and FeSn, at 1.7 and 2.6 times the measured."}, "notes": ["BoltzTraP2 interpolated the bands from 1476 irreducible k-points. The sums over the Fermi surface are at 300 K, without spin–orbit coupling. The plasma frequency is Drude's, unscreened. All electrons are taken to have one mean free path λ, which isn't calculated. Correlations that make electrons heavier are left out."], "values": {"plasma_frequency_eV": 6.04, "rms_fermi_velocity_1e5_m_per_s": 8.11, "resistivity_times_mean_free_path_1e-16_ohm_m2": 11.6, "lowest_plasma_frequency_eV": 4.28, "highest_plasma_frequency_eV": 6.75, "resistivity_times_mean_free_path_along_best_axis_1e-16_ohm_m2": 9.68, "resistivity_times_mean_free_path_along_worst_axis_1e-16_ohm_m2": 19.0}, "structure": {"cell": {"a": 4.392, "c": 6.982}, "sites": [["Ca", "1a", 0, 0, 0], ["Mg", "1b", 0, 0, 0.5], ["Pd", "2d", "1/3", "2/3", 0.3162], ["Al", "2d", "1/3", "2/3", 0.6929]], "relaxed_in": "r²SCAN", "starting_structure": "a calculated one from the Alexandria database"}, "ground_state": {"method": "r²SCAN", "program": "dft", "energy_above_hull_meV_per_atom": 62, "magnetic_order": "none"}, "notes_on_the_results": {"notes": ["The plasma frequency is 6.75 eV in the ab plane and 4.28 along c, with a root mean square of 6.04. On their own k-mesh, these sums have 0.41 states per eV and atom at the Fermi level.", "The resistivity times λ is 9.68 × 10⁻¹⁶ Ω m² in the ab plane and 19.0 along c, with a harmonic mean of 11.6."]}, "run_times": {"this_property": ["r²SCAN single point with band energies, 2 runs (6 atoms, 450 k-points): 13 s (bands at 82 k-points) and 22 s (bands at 238 k-points) on 4 vCPUs (AMD EPYC).", "r²SCAN single point with band energies, 5 runs (6 atoms, 450 k-points): from 7 s (bands at 523 k-points) to 11 s (bands at 1,476 k-points) on 16 vCPUs (AMD EPYC), summing to 46 s.", "BoltzTraP2, band interpolation and Boltzmann transport, 4 runs (6 atoms, 6 bands): from 18 s (82 irreducible k-points) to 32 s (1,476 irreducible k-points) on 4 vCPUs (AMD EPYC), summing to 89 s.", "Together these used 21 vCPU-minutes."]}}